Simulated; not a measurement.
{"formula": "AcZnAsO", "space_group": "P4/nmm", "property": "spin–orbit splittings at the band edges", "method": {"name": "r²SCAN with spin–orbit coupling", "program": "dft", "known_error": "In our tests on 11 semiconductors with no atom heavier than tellurium, r²SCAN's split-off energies were typically 5% under the measured ones (in Carrier and Wei, arXiv:cond-mat/0403409), while its gaps are usually too narrow, and its spin splittings have had only one test against measurement (Sakano et al., arXiv:1205.3005)."}, "notes": ["The bands, and so the gap, were made self-consistent with spin–orbit coupling, with no atom moved.", "The crystal has an inversion, which with time reversal keeps every level twofold, so no band's spins are split.", "The remaining notes are on the crystal's structure and ground state.", "With spin–orbit coupling a gap in r²SCAN is usually too narrow, so it needn't be nearer the real one than the gap without."], "caution": "Some of these results are doubtful; see the notes after them.", "values": {"r²SCAN_gap_without_the_coupling_eV": 0.69, "r²SCAN_gap_with_the_coupling_eV": 0.56, "valence_top_at": "Γ", "conduction_bottom_at": "Γ", "valence_spin_splitting_meV": 0, "valence_spin_splitting_coefficient_α_eV_Å": 0, "conduction_spin_splitting_meV": 0, "conduction_spin_splitting_coefficient_α_eV_Å": 0}, "structure": {"origin_choice": 2, "cell": {"a": 4.181, "c": 9.337}, "sites": [["Ac", "2c", 0.25, 0.25, 0.3608], ["Zn", "2a", 0.75, 0.25, 0], ["As", "2c", 0.25, 0.25, 0.8393], ["O", "2b", 0.75, 0.25, 0.5]], "relaxed_in": "r²SCAN", "starting_structure": "a calculated one from the Open Quantum Materials Database"}, "ground_state": {"method": "r²SCAN", "program": "dft", "energy_above_hull_meV_per_atom": 0, "magnetic_order": "none"}, "notes_on_the_results": {"notes": ["Without the coupling, the valence edge at Γ has three levels within 353 meV. With it, the second pair of levels there lies 187 meV lower than the first, and the third 586 meV lower. The closest fit to one threefold level has a split-off energy of 378 meV. That doesn't count as a value, since levels so far apart may be unrelated, and fit by chance.", "Without the coupling, the conduction edge isn't a threefold level that lies clear of the other bands, so it gets no split-off energy.", "The remaining notes are on the crystal's structure and ground state.", "At its size, the gap in r²SCAN is typically 20 to 40% too narrow, by our tests, and can be under half the real one."]}, "run_times": {"this_property": ["r²SCAN+SOC single point with band energies (8 atoms, 100 k-points, with a search for the band edges over many further k-points): 43 s on 16 vCPUs (AMD EPYC)."]}}